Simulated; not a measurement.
{"formula": "SrNiSb", "space_group": "P6_3/mmc", "property": "magnetic ground state among collinear orders", "method": {"name": "r²SCAN+rVV10", "program": "dft", "known_error": "On metals of V to Ni other than oxides and halides in our tests, it told rightly whether a magnet has a net moment or is an antiferromagnet in 82 of 96, made strong magnets' net moments 14% too large on average, and gave moments to 13 of 22 that have no magnetic order. Its competing phases and elements may have used any of our builds. Put on one zero, their energies agreed within 0.13 meV per atom in nine of ten, but about one magnetic run in fifty ended in another state."}, "notes": ["The moments are spins alone, and a site's is that within a sphere whose radius is about 0.4 of its atom's shortest bond.", "The values with spin–orbit coupling rest on a further run, with no atom moved and the spins started along c. All the others leave it out.", "Moments that are too large can reverse the polarisation's sign, as they do in iron.", "In our tests, without rVV10, r²SCAN made most magnetic metals' net moments too large, a few by over half. A weak moment can be several times too large, and even a large one may not be real."], "caution": "Some of these results are doubtful; see the notes after them.", "values": {"magnetic_order": "ferromagnetic", "kind_of_order_is_decided_in_this_method": false, "net_moment_μB_per_formula_unit": 0.27, "magnetisation_T": 0.043, "site_moments_μB": {"Ni": 0.23}, "spin_polarisation_at_fermi_level_percent": -57, "with_spin_orbit": {"sizes_of_spin_moments_μB": {"Ni": 0.31}, "net_spin_moment_μB_per_formula_unit": 0.42}, "without_it_on_the_same_k_points": {"sizes_of_spin_moments_μB": {"Ni": 0.32}, "net_spin_moment_μB_per_formula_unit": 0.42}, "list_of_orders": [{"order": "parallel spins", "energy_meV_per_magnetic_atom": 0}, {"order": "no moments", "energy_meV_per_magnetic_atom": 4.3}]}, "structure": {"cell": {"a": 4.322, "c": 9.255}, "sites": [["Sr", "2a", 0, 0, 0], ["Ni", "2c", "1/3", "2/3", 0.25], ["Sb", "2d", "1/3", "2/3", 0.75]], "relaxed_in": "r²SCAN+rVV10", "starting_structure": "a calculated one from the Alexandria database"}, "ground_state": {"method": "r²SCAN+rVV10", "program": "dft", "energy_above_hull_meV_per_atom": 71}, "notes_on_the_results": {"notes": ["By their coarse meshes of k-points, the list's energies can be several meV off.", "The polarisation is averaged over about 0.1 eV, and is negative since it favours the minority spin.", "The magnetic order is undecided, since a rougher run with opposed spins, which are slight within the atomic spheres, ended near or below parallel spins and wasn't followed up. The values are for the lowest of the other states. DFT often gives a metal weak moments that the real one lacks, so this one's may not be real.", "No state is clearly lower than this one, of those found from seven collinear starts. The list's distances and energies, per Ni, are from rougher runs with fewer k-points, on the structure relaxed from parallel spins. With the two compared states relaxed and with the full k-points, the best other state lies 7.6 meV per Ni higher. One rougher run, whose opposed spins are slight within the atomic spheres, ended 1.7 meV per Ni above parallel spins, and isn't counted among the other states. So parallel spins may lead by less or not at all.", "Its states at the Fermi level have no value with spin–orbit coupling, since the ground state and the further runs with it and without it don't all have the same net moment, which may or may not be the coupling's doing."]}}